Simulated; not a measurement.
{"formula": "Hf7TiO16", "space_group": "P1", "property": "point defect", "of": {"defect": "Nb on Ti's site"}, "method": {"name": "r²SCAN supercell at one k-point, searched from several starting structures in PBEsol, corrected for its size, and set against HSE06's band edges", "program": "VASP 6.6.1, with our DFT code for the band edges and the permittivity, and pydefect 0.10.1 for the correction", "known_error": "Twenty donors' levels were 0.15 eV from measured ones on average, but the seven deeper than 0.1 eV were 0.4 off and the worst 1.4; formation energies were 0.5 eV off for Schottky and Frenkel pairs, nearly all in halides, and a like calculation of neutral oxygen vacancies was 0.8 eV off."}, "notes": ["Charges from +1 to −1 were calculated, in a supercell of 96 atoms whose images lie 10.1 Å apart. There, at one mean-value k-point, away from Γ, VASP relaxed eight defect structures with PBEsol, and then, with r²SCAN, the best at each charge that the defect held. A relaxation stops, often at its first step in the second functional, once it is predicted to gain under 4 meV more in the first or 8 meV in the second, and that gain is counted. One that runs out of steps may have up to 50 meV left. The size correction (after Kumagai and Oba) uses a static permittivity of 22 to 30 by axis.", "Only the nearest neighbours are listed, so longer bonds may be left out.", "The remaining notes are on the crystal's structure and ground state.", "In a wide-gap oxide of Ti, V, Nb, Ta, Mo or W, the gap in r²SCAN is typically 0 to 15% below the measured edge of absorption, by our tests."], "caution": "Some of these results are doubtful; see the notes after them.", "values": {"stable_charges": null, "transition_levels": null}, "structure": {"cell": {"a": 7.06, "b": 7.124, "c": 7.235, "alpha": 118.87, "beta": 119.17, "gamma": 90.49}, "sites": [["Hf", "1a", 0, 0, 0], ["Hf", "1a", 0.0075, 0.5163, 0.0634], ["Hf", "1a", 0.0269, 0.5351, 0.5632], ["Hf", "1a", 0.4781, 0.4805, 0.4979], ["Hf", "1a", 0.4913, 0.5043, 0.9958], ["Hf", "1a", 0.5164, 0.0303, 0.5565], ["Hf", "1a", 0.9709, 0.9864, 0.4948], ["Ti", "1a", 0.5167, 0.0335, 0.071], ["O", "1a", 0.0901, 0.3517, 0.2545], ["O", "1a", 0.1578, 0.5201, 0.8902], ["O", "1a", 0.1704, 0.915, 0.8098], ["O", "1a", 0.2937, 0.1664, 0.6597], ["O", "1a", 0.3516, 0.706, 0.3921], ["O", "1a", 0.3646, 0.1249, 0.3001], ["O", "1a", 0.3793, 0.6273, 0.7487], ["O", "1a", 0.4819, 0.3355, 0.1593], ["O", "1a", 0.5891, 0.8594, 0.2433], ["O", "1a", 0.6491, 0.0246, 0.9026], ["O", "1a", 0.6568, 0.4096, 0.7998], ["O", "1a", 0.8001, 0.6686, 0.6678], ["O", "1a", 0.8363, 0.2129, 0.3938], ["O", "1a", 0.8638, 0.6293, 0.3029], ["O", "1a", 0.8755, 0.1294, 0.7555], ["O", "1a", 0.9851, 0.8443, 0.1669]], "relaxed_in": "r²SCAN", "starting_structure": "an ordered model of a disordered alloy, made by putting other elements into a structure from the Materials Project or the Crystallography Open Database and relaxing it with the learned potential PET-OMat"}, "ground_state": {"method": "r²SCAN", "program": "our DFT code", "energy_above_hull_meV_per_atom": 38, "magnetic_order": "none"}, "notes_on_the_results": {"notes": ["The band edges are HSE06's, by our DFT code, 4.7 eV apart. Aligned by the mean electrostatic potential, HSE06's valence-band top lies 0.70 eV below r²SCAN's, and its conduction-band bottom 0.61 eV above r²SCAN's, whose gap is 3.43 eV with the supercell's settings. These values leave out spin–orbit coupling, which hardly changes the ground state's gap. Unless it is said below, a deep level stays put while those edges move, so its depth changes by that edge's shift.", "The defect's levels aren't settled, since at a charge of −1 a run didn't finish or didn't settle.", "The study goes on without counting those runs of the defect, so none of the numbers below is settled. As the Fermi level rises through the gap, the defect's charge goes from +1 to 0. (+1/0) lies 3.85 eV above the valence-band top and 0.89 eV below the conduction-band bottom. A missing state could only deepen the donor level.", "At a charge of +1, it has 7 O at 1.91 to 2.28 Å, where Ti had 7 O at 1.84 to 2.45 Å. At a charge of 0, with one unpaired electron and 69% of the atoms' spin on one Nb, it has 7 O at 2.00 to 2.27 Å, where Ti had 7 O at 1.84 to 2.45 Å.", "Formation energy, not settled: −0.85 eV with the Fermi level in mid-gap (−3.22 eV at the valence-band top and 0.63 eV at the conduction-band bottom), under the conditions of growth that favour the defect most, with chemical potentials, counted from the elements at 0 K, of −2.40 eV for Nb and −3.81 eV for Ti, in equilibrium with solid HfO₂ from the Materials Project and solid Ti₁₅NbO₃₂ from the Materials Project. Where the energy is below zero, the defect would form until it had moved the Fermi level. These energies put the crystal 38 meV per atom above its competing phases of other formulas, so it is taken as level with them, which narrows the chemical potentials' range or fixes them.", "At a charge of 0 the defect can capture a hole from the valence-band top, which frees 3.85 eV. Its luminescence isn't settled, since its levels aren't, so these numbers are only for information. The atoms then move, by 1.6 amu^½ Å in mass-weighted distance, and give 0.64 eV to phonons, so the emission peaks at 3.21 eV. Of that relaxation, 0.28 eV is the correction for the cell's size, mostly for the ions' polarisation beyond it. The motion and its forces are only those within the cell. By the forces that set off that motion, the phonons' mean energy is 74 meV, and so the Huang–Rhys factor is 8.7. That makes the band 0.52 eV wide at half its height in the cold, and 0.55 eV at 300 K. The two states' parabolas cross 4.0 eV up, which is the classical barrier to capture without light. Any error in HSE06's gap passes into these energies.", "At a charge of −1 at least one starting structure didn't settle, or rearranged the whole cell, and is left out. Where Nb has a partly filled d or f shell, its levels are less sure, since r²SCAN misplaces such a shell. At a charge of −1 the extra electrons spread widely from each of the search's usual starting structures that settled in PBEsol, whose conduction band lies too low. A DX centre isn't ruled out."]}, "run_times": {"this_property": ["Our DFT code, r²SCAN single point (24 atoms, 48 k-points): 14 s on 16 vCPUs (AMD EPYC).", "Our DFT code, HSE06 single point with band energies (24 atoms, 3×3×3 k-mesh, bands at 2 k-points): 3.2 min on 16 vCPUs (AMD EPYC).", "Our DFT code, r²SCAN single point with band energies (24 atoms, 4×4×4 k-mesh, bands at 4 k-points): 16 s on 16 vCPUs (AMD EPYC).", "Our DFT code, r²SCAN DFPT Γ-point phonons, permittivity and Born charges with their ground state (24 atoms, 48 k-points, further k-points of its own for the field's response): 3.3 min on 16 vCPUs (AMD EPYC).", "pydefect, finite-size charge corrections, 9 runs: 2 to 3 s each on 4 vCPUs (AMD EPYC), summing to 23 s.", "Its runs, timed or not, include those on the perfect crystal, and any on an element, but not those behind its hull of competing phases."]}}